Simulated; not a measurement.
{"formula": "C4H4CuN4O6", "space_group": "Pmna", "property": "effective masses", "method": {"name": "r²SCAN+rVV10 without spin–orbit coupling or phonons, as the bare bands' conductivity masses, averaged over each edge's carriers at 300 K", "program": "The DFT code and BoltzTraP2 26.3.1", "known_error": "We have no test on magnets or on bands as narrow as its electrons' and holes', whose masses depend strongly on the functional, and whose real carriers often hop as small polarons."}, "notes": ["A carrier's mass is the harmonic mean over directions.", "The distance to the next band is the least at one k-point, among the states within 0.1 eV of the edge.", "The moments are held in their order, which a real crystal may have lost at 300 K. Another order, even of nearly the same energy, can halve or double a heavy mass.", "Values are capped at 50 mₑ. A heavier mass is only rough, and the interpolation's noise can make it far too light.", "The remaining notes are on the crystal's structure and ground state.", "Without a U, the gap in r²SCAN+rVV10 of a compound with moments on an open d shell can be several times too narrow.", "r²SCAN+rVV10 can choose the wrong magnetic order, or give one to a crystal that really has none."], "caution": "Some of these results are doubtful; see the notes after them.", "structure": {"cell": {"a": 6.624, "b": 5.085, "c": 11.557}, "sites": [["Cu", "2a", 0, 0, 0], ["C", "8i", 0.1045, 0.1731, 0.4357], ["O", "4h", 0, 0.0137, 0.8272], ["O", "4h", 0, 0.3309, 0.7015], ["O", "4h", 0, 0.4194, 0.886], ["N", "4e", 0.2941, 0, 0], ["N", "4h", 0, 0.2625, 0.8032], ["H", "8i", 0.19, 0.3102, 0.3836]], "relaxed_in": "r²SCAN+rVV10", "starting_structure": "a measured one from the Crystallography Open Database"}, "values": {"electron_mass_mₑ": "over 50", "electron_masses_by_direction_mₑ": {"along c": 28, "along b": "over 50", "along a": "over 50"}, "electron_density_of_states_mass_mₑ": 22, "effective_density_of_conduction_states_at_300_K_per_cm3": 2.6e+21, "distance_to_the_next_conduction_band_of_its_spin_eV": 0.0, "hole_mass_mₑ": 28, "hole_masses_by_direction_mₑ": {"along c": 20, "along b": 23, "along a": "over 50"}, "hole_density_of_states_mass_mₑ": 8.9, "effective_density_of_valence_states_at_300_K_per_cm3": 6.7e+20, "distance_to_the_next_valence_band_of_its_spin_eV": 0.0}, "ground_state": {"method": "r²SCAN+rVV10", "program": "dft", "energy_above_hull_meV_per_atom": 595, "magnetic_order": "antiferromagnetic"}, "notes_on_the_results": {"notes": ["Electrons: 28.1 mₑ along c, 150 along b and 1100 along a, with a harmonic mean of 70. Their density-of-states mass, with all bands and valleys, is 22.1 mₑ. At the edge's own wavevector, the next band of its spin lies 0.03 eV higher. Among the states within 0.1 eV of the edge, that vertical distance falls to zero.", "Holes: 19.5 mₑ along c, 22.9 along b and 85 along a, with a harmonic mean of 28.1. Their density-of-states mass, with all bands and valleys, is 8.91 mₑ. At the edge's own wavevector, the next band of its spin lies 0.07 eV lower. Among the states within 0.1 eV of the edge, that vertical distance falls to zero.", "The gap of these bands, 1.72 eV, is well under HSE06's, 3.79, but HSE06 can overstate the gaps of such compounds, so either may be the nearer.", "The magnetic cell is twice as large as the crystal's primitive cell. That folds the bands, so the next band can be the same one, brought from another wavevector.", "A check of the slopes at some points suggests that the interpolation makes the electrons about 12% too heavy.", "A check of the slopes at some points suggests that the interpolation makes the holes about 12% too heavy."]}, "run_times": {"this_property": ["r²SCAN+rVV10 single point with band energies, 7 runs (76 atoms, 60 k-points, spin-polarised): from 59 s (bands at 1 k-point) to 5.4 min (bands at 160 k-points) on 16 vCPUs (AMD EPYC), summing to 26 min.", "BoltzTraP2, band interpolation and Boltzmann transport (76 atoms, 16 bands, 41 irreducible k-points): 3 s on 4 vCPUs (Intel Xeon).", "Together these used 6.8 vCPU-hours."]}}